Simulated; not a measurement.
{"material": "amorphous SiO₂/largely crystalline HfO₂ with an oxide layer of 75% Cs and 25% Pb", "family": "dipole layers between amorphous silica and largely crystalline hafnia", "design": {"dopant": "Cs", "codopant": "Pb", "share": 25}, "added_cations_1e14_per_cm2": {"Cs": 5.44, "Pb": 1.81}, "method": "Learned potentials made this structure. NEP89 quenched the two films, and PET-MAD relaxed them, and then, with every mass set to 25 u, melted the middle of the stack at 5000 K, held it at 3200 K for 4.5 ps, cooled it to 1400 K in 9 ps and then to 100 K, and relaxed it. r²SCAN at 500 eV (PAW, Γ point, dipole correction) then relaxed it for up to 12 steps, towards 0.12 eV/Å. Atoms tagged 0 stayed where the potentials put them, and those tagged 2 moved as one body. The undoped stacks' and crystalline oxides' values were calculated beforehand in the DFT code, with the same PAW files. A threshold shift is the vacuum step of a blank, which is the same stack with a layer of HfO₂, less this stack's.", "check_against_measurements": "This method missed its check: for six elements, differences between mean shifts were 0.32 V off, where 0.25 was allowed and predicting no change gives 0.44. That supports a large change's direction, and not its size. The other quantities are unchecked. No measured shift was compared for Cs. No measured shift was compared for Pb.", "limits": "There is no silicon channel, gate metal or fixed charge, and the layer was put at the interface by hand. The potentials have no explicit long-range electrostatics. PET-MAD's energies favour large dipoles more than r²SCAN's do, so it probably exaggerates differences between layers. The slab's free faces can set its gap. The melt's height is fixed by an assumed volume for each oxide, which the added thickness mostly repeats.", "note": "This is one small glass. Its step scatters from glass to glass by 0.6 to 1.2 V, depending on the layer, so only the mean of many is a prediction. A state's shares are as the DFT code divides it among the atoms, and another division would give other shares.", "zero_of_the_shifts": "The blank only adds HfO₂ to HfO₂, which should shift nothing, yet its vacuum step lies 0.26 ± 0.05 V from that of the stack with no layer, for an unknown cause. So the zero of these shifts is unsure by about that much, and those from the blank were mostly more negative than the measured ones.", "threshold_shift_of_all_cells_V": {"mean": -2.036, "standard_error": 0.105, "cells": 127, "mean_from_the_stack_with_no_layer": -1.767}, "r2SCAN": {"vacuum_step_hafnia_less_silica_eV": 1.004, "slab_gap_eV": 3.254, "highest_filled_state_shares": {"Si": 0.0, "O": 0.95, "Hf": 0.05, "Cs": 0.0, "Pb": 0.0}, "lowest_empty_state_shares": {"Si": 0.2, "O": 0.66, "Hf": 0.01, "Cs": 0.13, "Pb": 0.01}, "threshold_shift_V": -2.484, "largest_force_left_eV_per_angstrom": 0.19, "dopants": {"Cs": {"effective_coordination_number": 4.8, "oxygen_bond_angstrom": 3.037, "share_of_its_oxygens_on_Si": 0.64, "share_of_its_oxygens_on_Hf": 0.44}, "Pb": {"effective_coordination_number": 2.99, "oxygen_bond_angstrom": 2.317, "share_of_its_oxygens_on_Si": 0.71, "share_of_its_oxygens_on_Hf": 0.29}}, "Si_O_Si_bridges": 44, "oxygens_on_one_Si": 8, "O_O_bonds": 0}, "structure_from_the_learned_potentials": {"cell_angstrom": [10.5, 10.5, 30.0], "elements": "Si O Si O O O O O O Si O O Si O O O Si O O O Si O O O Si O O O O O Si O Si Si Si Si Si Si O O O O O Si Si O O O Si O O Si O Si Si O O Si O Si O O O O Si O O O O O Si O O Hf O O O O O O O O Hf Hf O Hf O O Hf O O O O O O O O O Hf Hf Hf Hf Hf Hf Hf O Hf O O O O O Hf Hf Hf Hf O O O Hf O O O Hf O O O Hf O O O O O Hf Hf O O O O Hf O Hf O O Cs O Cs O Cs Cs O Pb Cs O Cs O Pb", "tags": "0010100110000100011111110000010100001110001101101101011001100100011011102112212211121121212121122212121112211112112122112222112222121221121212211111111111111", "positions_angstrom": [[4.132, 8.754, 5.764], [2.688, 8.373, 5.062], [1.099, 10.147, 11.104], [7.721, 10.191, 6.125], [10.445, 0.736, 10.823], [3.812, 10.216, 6.372], [1.936, 1.716, 5.882], [6.349, 4.668, 12.743], [3.733, 9.059, 12.275], [5.612, 3.394, 6.476], [0.353, 2.418, 7.972], [10.269, 0.332, 6.478], [8.254, 7.881, 8.299], [9.539, 2.982, 10.126], [8.756, 3.938, 7.734], [3.432, 5.638, 8.182], [9.342, 2.672, 8.566], [2.475, 0.16, 10.368], [2.015, 7.031, 12.036], [6.713, 2.806, 10.598], [3.52, 7.597, 11.614], [5.33, 4.711, 10.304], [2.061, 1.9, 17.438], [1.247, 6.322, 9.663], [0.407, 1.832, 6.434], [3.043, 1.366, 8.152], [9.001, 9.326, 8.282], [4.945, 4.82, 6.052], [0.233, 7.231, 5.384], [0.65, 8.723, 10.486], [9.237, 6.753, 5.822], [3.466, 7.643, 9.953], [8.638, 3.799, 6.108], [2.546, 6.866, 8.807], [3.883, 5.871, 6.627], [1.753, 7.31, 5.909], [0.787, 7.18, 10.957], [0.257, 2.354, 11.023], [4.282, 2.17, 10.138], [9.83, 2.774, 5.607], [2.514, 5.866, 5.732], [5.71, 3.415, 8.08], [1.712, 2.639, 10.268], [2.815, 9.894, 13.449], [7.04, 8.724, 5.906], [5.844, 6.416, 14.667], [1.327, 10.001, 12.688], [8.46, 1.379, 8.088], [5.391, 3.222, 9.633], [3.381, 0.893, 13.639], [4.424, 7.41, 6.652], [8.304, 6.666, 11.186], [5.634, 8.903, 5.102], [6.0, 6.278, 13.125], [2.292, 3.35, 16.666], [9.16, 6.843, 7.445], [8.917, 5.226, 5.394], [2.808, 1.601, 9.709], [7.996, 7.558, 9.858], [3.354, 1.25, 6.583], [6.888, 8.104, 7.428], [9.869, 6.757, 11.615], [7.098, 3.296, 5.811], [4.581, 2.198, 6.072], [8.854, 0.055, 7.238], [2.628, 9.057, 14.772], [1.343, 3.214, 15.312], [1.863, 7.658, 7.529], [8.001, 5.14, 10.78], [4.681, 6.655, 12.212], [6.674, 4.345, 11.195], [8.114, 7.74, 5.159], [9.228, 1.486, 24.884], [6.852, 1.456, 19.75], [8.149, 3.172, 19.269], [6.419, 1.484, 24.934], [9.229, 4.988, 24.881], [8.121, 6.77, 19.273], [1.489, 3.235, 23.122], [3.984, 8.485, 24.885], [5.388, 8.495, 21.108], [8.123, 4.979, 21.208], [1.581, 8.482, 19.68], [0.023, 10.233, 24.51], [8.108, 8.476, 21.279], [4.298, 3.218, 20.824], [3.979, 1.491, 24.88], [6.58, 4.919, 17.429], [7.856, 1.486, 23.411], [8.132, 1.474, 21.293], [4.02, 6.734, 22.925], [2.923, 10.144, 19.259], [9.234, 8.487, 24.884], [5.669, 3.063, 19.276], [1.807, 4.715, 17.454], [3.976, 4.988, 24.885], [6.418, 4.984, 24.935], [4.014, 3.242, 22.925], [6.816, 4.937, 19.432], [5.273, 6.735, 24.51], [6.848, 8.482, 19.715], [2.607, 4.986, 23.409], [9.534, 3.255, 20.762], [9.5, 6.704, 20.76], [4.247, 6.738, 20.77], [6.739, 3.236, 23.121], [0.026, 6.735, 24.506], [0.146, 5.01, 20.978], [0.401, 3.249, 19.23], [5.376, 4.997, 20.896], [2.868, 1.428, 21.215], [9.265, 3.234, 22.927], [1.644, 4.995, 19.517], [1.644, 1.539, 19.47], [7.856, 4.986, 23.41], [4.237, 10.23, 20.796], [9.268, 10.234, 22.926], [1.169, 4.986, 24.932], [0.405, 6.797, 19.168], [9.56, 10.249, 20.75], [1.168, 1.484, 24.938], [6.425, 8.487, 24.936], [6.742, 10.234, 23.118], [5.268, 3.236, 24.508], [5.626, 6.867, 19.177], [5.688, 10.235, 19.231], [6.744, 6.737, 23.124], [5.276, 10.234, 24.509], [1.492, 10.236, 23.122], [4.019, 10.232, 22.928], [0.127, 8.487, 21.076], [9.268, 6.737, 22.924], [5.41, 1.424, 21.162], [2.611, 8.486, 23.411], [2.605, 1.486, 23.411], [2.897, 6.815, 19.265], [2.913, 3.282, 19.448], [1.495, 6.737, 23.116], [2.874, 5.064, 21.259], [0.019, 3.234, 24.511], [0.135, 1.471, 20.956], [7.86, 8.486, 23.412], [1.175, 8.484, 24.934], [2.849, 8.49, 21.281], [6.332, 10.225, 10.927], [0.448, 10.185, 19.146], [1.687, 6.458, 14.957], [8.144, 10.226, 19.294], [6.3, 2.944, 15.265], [4.23, 10.446, 16.682], [0.375, 2.796, 12.529], [2.486, 3.014, 13.444], [9.409, 5.02, 16.947], [3.822, 3.655, 16.155], [0.224, 0.408, 15.747], [7.275, 7.101, 12.373], [4.757, 5.848, 16.806]]}, "structure_after_r2SCAN": {"cell_angstrom": [10.5, 10.5, 30.0], "elements": "Si O Si O O O O O O Si O O Si O O O Si O O O Si O O O Si O O O O O Si O Si Si Si Si Si Si O O O O O Si Si O O O Si O O Si O Si Si O O Si O Si O O O O Si O O O O O Si O O Hf O O O O O O O O Hf Hf O Hf O O Hf O O O O O O O O O Hf Hf Hf Hf Hf Hf Hf O Hf O O O O O Hf Hf Hf Hf O O O Hf O O O Hf O O O Hf O O O O O Hf Hf O O O O Hf O Hf O O Cs O Cs O Cs Cs O Pb Cs O Cs O Pb", "tags": "0010100110000100011111110000010100001110001101101101011001100100011011102112212211121121212121122212121112211112112122112222112222121221121212211111111111111", "positions_angstrom": [[4.132, 8.754, 5.764], [2.688, 8.373, 5.062], [1.169, 10.207, 11.199], [7.721, 10.191, 6.125], [10.512, 0.798, 10.963], [3.812, 10.216, 6.372], [1.936, 1.716, 5.882], [6.399, 4.74, 12.76], [3.815, 9.015, 12.223], [5.612, 3.394, 6.476], [0.353, 2.418, 7.972], [10.269, 0.332, 6.478], [8.254, 7.881, 8.299], [9.559, 2.969, 10.121], [8.756, 3.938, 7.734], [3.432, 5.638, 8.182], [9.342, 2.672, 8.566], [2.503, 0.186, 10.371], [2.063, 7.02, 12.039], [6.718, 2.852, 10.623], [3.559, 7.565, 11.583], [5.352, 4.752, 10.289], [2.959, 1.639, 17.287], [1.238, 6.376, 9.665], [0.407, 1.832, 6.434], [3.043, 1.366, 8.152], [9.001, 9.326, 8.282], [4.945, 4.82, 6.052], [0.233, 7.231, 5.384], [0.691, 8.779, 10.6], [9.237, 6.753, 5.822], [3.494, 7.624, 9.925], [8.638, 3.799, 6.108], [2.546, 6.866, 8.807], [3.883, 5.871, 6.627], [1.753, 7.31, 5.909], [0.818, 7.214, 10.994], [0.304, 2.436, 11.077], [4.3, 2.197, 10.113], [9.83, 2.774, 5.607], [2.514, 5.866, 5.732], [5.71, 3.415, 8.08], [1.726, 2.669, 10.231], [3.044, 9.982, 13.4], [7.04, 8.724, 5.906], [5.945, 6.678, 14.625], [1.5, 10.073, 12.765], [8.46, 1.379, 8.088], [5.405, 3.253, 9.645], [3.765, 0.91, 13.278], [4.424, 7.41, 6.652], [8.342, 6.684, 11.171], [5.634, 8.903, 5.102], [6.058, 6.358, 13.108], [3.075, 3.05, 16.44], [9.16, 6.843, 7.445], [8.917, 5.226, 5.394], [2.822, 1.624, 9.716], [8.017, 7.556, 9.842], [3.354, 1.25, 6.583], [6.888, 8.104, 7.428], [9.892, 6.774, 11.61], [7.098, 3.296, 5.811], [4.581, 2.198, 6.072], [8.854, 0.055, 7.238], [2.973, 9.282, 14.804], [1.824, 2.959, 15.334], [1.863, 7.658, 7.529], [8.023, 5.158, 10.773], [4.705, 6.616, 12.195], [6.683, 4.398, 11.208], [8.114, 7.74, 5.159], [10.311, 1.266, 24.704], [7.896, 1.233, 19.571], [9.203, 2.963, 19.075], [7.502, 1.263, 24.754], [10.312, 4.768, 24.702], [9.14, 6.536, 19.114], [2.572, 3.014, 22.943], [5.067, 8.264, 24.705], [6.473, 8.276, 20.926], [9.194, 4.746, 21.021], [2.623, 8.262, 19.518], [1.106, 10.013, 24.331], [9.19, 8.276, 21.077], [5.358, 3.003, 20.643], [5.062, 1.271, 24.7], [7.566, 4.762, 17.246], [8.939, 1.265, 23.232], [9.206, 1.253, 21.093], [5.103, 6.514, 22.746], [3.961, 9.938, 19.092], [10.317, 8.266, 24.705], [6.717, 2.84, 19.077], [2.867, 4.46, 17.283], [5.059, 4.768, 24.706], [7.501, 4.764, 24.756], [5.096, 3.021, 22.746], [7.909, 4.687, 19.261], [6.356, 6.515, 24.331], [7.904, 8.283, 19.528], [3.69, 4.766, 23.23], [10.588, 3.033, 20.598], [10.557, 6.488, 20.586], [5.298, 6.534, 20.6], [7.822, 3.015, 22.942], [1.108, 6.515, 24.327], [1.211, 4.796, 20.818], [1.442, 3.032, 19.076], [6.45, 4.806, 20.664], [3.954, 1.214, 21.039], [10.348, 3.014, 22.748], [2.687, 4.754, 19.36], [2.695, 1.307, 19.338], [8.938, 4.765, 23.231], [5.302, 10.014, 20.617], [10.351, 10.013, 22.747], [2.252, 4.765, 24.753], [1.445, 6.576, 18.989], [10.608, 10.024, 20.581], [2.251, 1.264, 24.758], [7.508, 8.266, 24.757], [7.825, 10.014, 22.939], [6.351, 3.015, 24.329], [6.621, 6.717, 18.925], [6.728, 10.028, 19.036], [7.827, 6.516, 22.945], [6.359, 10.013, 24.33], [2.575, 10.015, 22.943], [5.101, 10.012, 22.748], [1.204, 8.265, 20.912], [10.351, 6.516, 22.745], [6.483, 1.209, 20.983], [3.694, 8.266, 23.231], [3.688, 1.265, 23.232], [3.949, 6.572, 19.077], [3.968, 3.044, 19.267], [2.578, 6.517, 22.937], [3.956, 4.84, 21.067], [1.102, 3.014, 24.331], [1.206, 1.244, 20.794], [8.943, 8.265, 23.232], [2.258, 8.263, 24.754], [3.933, 8.262, 21.085], [6.267, 10.448, 11.455], [1.48, 9.952, 18.981], [2.777, 6.496, 15.054], [9.201, 10.012, 19.086], [7.15, 2.935, 15.155], [5.099, 10.404, 16.444], [0.465, 2.974, 12.533], [2.862, 3.01, 13.421], [10.435, 4.756, 16.742], [4.438, 3.187, 15.553], [0.655, 0.23, 16.19], [7.309, 7.163, 12.326], [5.648, 5.751, 17.003]]}, "run_times": ["melt and quench of 2 cells with the learned potential PET-MAD, 64 runs (157 atoms): 2,016 to 4,639 s each on 4 vCPUs (AMD EPYC, Intel Xeon).", "r²SCAN relaxation, 127 runs (157 atoms): 111 to 1,214 s each on 16 vCPUs (AMD EPYC, Intel Xeon).", "HSE06 single point, 4 runs (157 atoms): 427 to 659 s each on 16 vCPUs (AMD EPYC)."]}